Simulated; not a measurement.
{"formula": "Ca2AgRh3O8", "space_group": "R3m", "property": "band gap", "method": {"name": "HSE06, without phonons or spin–orbit coupling", "program": "dft", "known_error": "In our one test on a magnet of a 4d or 5d metal HSE06's gap was about 2 eV wider than the measured one, and in 44 magnetic insulators of 3d metals it missed by 0.7 eV on average."}, "notes": ["Whether the gap is direct is judged in the zone of the magnetic cell, which is twice as large as the crystal's primitive cell and folds its bands.", "An atomic sphere holds only a third to three quarters of a 4d or 5d ion's spin.", "The remaining notes are on the crystal's structure and ground state.", "r²SCAN can choose the wrong magnetic order, or give one to a crystal that really has none."], "caution": "Some of these results are doubtful; see the notes after them.", "values": {"band_gap_eV": 0.84, "gap_type": "direct", "least_direct_gap_eV": 0.84, "sizes_of_the_largest_moments_within_atomic_spheres_μB": {"Rh": 0.5, "O": 0.24}}, "structure": {"cell": {"a": 6.262, "c": 15.953}, "sites": [["Ag", "3a", 0, 0, 0], ["Ca", "3a", 0, 0, 0.2499], ["Ca", "3a", 0, 0, 0.6308], ["Rh", "9b", 0.1672, 0.8328, 0.4618], ["O", "3a", 0, 0, 0.3968], ["O", "3a", 0, 0, 0.8591], ["O", "9b", 0.1495, 0.8505, 0.7327], ["O", "9b", 0.1855, 0.8145, 0.1951]], "relaxed_in": "r²SCAN", "starting_structure": "a calculated one from the Alexandria database"}, "ground_state": {"method": "r²SCAN", "program": "dft", "energy_above_hull_meV_per_atom": 69, "band_gap_eV": 0.3, "magnetic_order": "antiferromagnetic"}, "notes_on_the_results": {"notes": ["HSE06 can hold up moments and open a false gap in a compound of a 4d or 5d metal that is really a metal, as many ruthenates and molybdates are.", "The remaining notes are on the crystal's structure and ground state.", "In its magnetic order, a distortion shifts atoms by up to 0.01 Å, which is averaged out in the structure that is given.", "The ground state leaves out spin–orbit coupling, which is strong on Rh, and can change or remove the moments, and with them the order and any gap."]}, "run_times": {"this_property": ["HSE06 single point with band energies, 2 runs (28 atoms, 24 k-points, spin-polarised): 4.2 min (bands at 7 k-points) and 6.7 min (bands at 16 k-points) on 16 vCPUs (AMD EPYC).", "PBEsol+U single point, 6 runs (28 atoms, 9 k-points, spin-polarised): 16 to 23 s each on 4 vCPUs (AMD EPYC), summing to 2.0 min.", "PBEsol+U search for the lowest filling of the orbitals (28 atoms, 9 k-points, spin-polarised, light settings): 1.7 min on 4 vCPUs (AMD EPYC).", "HSE06 single point with band energies (28 atoms, 24 k-points, bands at 7 k-points, spin-polarised): 10 min on 16 vCPUs (AMD EPYC).", "Together these used 5.8 vCPU-hours."]}}